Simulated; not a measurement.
{"formula": "K2Mg2InCl7", "space_group": "I4/mmm", "property": "orbital make-up of the electronic states", "method": {"name": "r²SCAN+rVV10, with Löwdin's projections of the states", "program": "our DFT code", "known_error": "In our tests on 61 crystals, our DFT code and VASP agreed within 0.05 eV on a centre and 1 point on a share nine times in ten, but another choice of orbitals often changes a share by 10 to 60% of itself, and typically moves a centre by 0.1 eV, or by 0.3 for an early metal's d and 0.7 for a metal's p."}, "notes": ["Our DFT code projects the states on free atoms' orbitals, made orthogonal by Löwdin's method, and our own script averages over energy, so counts and shares are approximate.", "A shell's centre is the mean energy of the middle 80% of its filled states, over all its element's atoms, and its marks are the means around their 10% and 90% points. Its count includes its share of the bonds, so a formally empty shell has one too.", "Energies are from the valence-band top, and states are counted down to −17 eV. A shell may have gaps between its marks, so its centre is a mean and needn't be a level. Weight in a distant band can pull a mark far out, and the centre too.", "The shares of the highest filled and the lowest empty state are means over any states that are degenerate with them. Those within 0.3 eV can differ, since a flatter band nearby can outweigh that state.", "The rest of the states lies in shells that aren't named, such as most elements' outer s, or in no orbital, as between the atoms. Most metals' empty p shells aren't projected on, so their neighbours' counts and shares take in part of that weight.", "These states are calculated without spin–orbit coupling, which would split In 5p.", "The remaining notes are on the crystal's structure and ground state.", "The gap of a halide in r²SCAN+rVV10 is typically 25 to 35% too narrow, by our tests."], "values": {"filled_shells": {"K 3p": {"electrons_per_atom": 6.0, "centre_eV": -12.13, "lower_mark_eV": -12.2, "upper_mark_eV": -12.1}, "In 5s": {"electrons_per_atom": 2.0, "centre_eV": -1.53, "lower_mark_eV": -3.9, "upper_mark_eV": -0.2}, "In 5p": {"electrons_per_atom": 0.7, "centre_eV": null, "lower_mark_eV": null, "upper_mark_eV": -1.6}, "Cl 3p": {"electrons_per_atom": 5.7, "centre_eV": -2.09, "lower_mark_eV": -3.8, "upper_mark_eV": -1.1}}, "shares_within_0.3_eV_of_the_valence_band_top_percent": {"In 5s": 57, "Cl 3p": 41, "In 5p": 1, "the rest": 1}, "shares_within_0.3_eV_of_the_conduction_band_bottom_percent": {"In 5p": 79, "Cl 3p": 6, "the rest": 15}, "shares_of_the_highest_filled_state_percent": {"In 5s": 58, "Cl 3p": 41, "the rest": 1}, "shares_of_the_lowest_empty_state_percent": {"In 5p": 69, "Cl 3p": 2, "the rest": 29}}, "structure": {"cell": {"a": 4.922, "c": 25.278}, "sites": [["K", "4e", 0, 0, 0.182], ["Mg", "4e", 0, 0, 0.4001], ["In", "2a", 0, 0, 0], ["Cl", "2b", 0, 0, 0.5], ["Cl", "4e", 0, 0, 0.3031], ["Cl", "8g", 0, 0.5, 0.0967]], "relaxed_in": "r²SCAN+rVV10", "starting_structure": "a calculated one from the Alexandria database"}, "ground_state": {"method": "r²SCAN+rVV10", "program": "our DFT code", "energy_above_hull_meV_per_atom": 30, "magnetic_order": "none"}, "notes_on_the_results": {"notes": ["Part of In 5p lies far down, among the s bands, which pull its lower mark down to −14.7 eV, and can pull its centre too, which comes out at −5.09 eV, so neither is given as a value.", "The highest energy at which K 3p holds most of the states is −12.06 eV, and the next band begins 6.80 eV above that."]}, "run_times": {"this_property": ["Our DFT code, r²SCAN+rVV10 single point with density of states (12 atoms, 5×5×5 k-mesh, 12×12×12 k-mesh for the density of states): 28 s on 16 vCPUs (Intel Xeon)."]}}